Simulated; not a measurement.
{"formula": "Sr3Ni2Ga3", "space_group": "Cmcm", "property": "orbital make-up of the electronic states", "method": {"name": "r²SCAN, with Löwdin's projections of the states", "program": "our DFT code", "known_error": "In our tests on 61 crystals, our DFT code and VASP agreed within 0.05 eV on a centre and 1 point on a share nine times in ten, but another choice of orbitals often changes a share by 10 to 60% of itself, and typically moves a centre by 0.1 eV, or by 0.3 for an early metal's d and 0.7 for a metal's p."}, "notes": ["Our DFT code projects the states on free atoms' orbitals, made orthogonal by Löwdin's method, and our own script averages over energy, so counts and shares are approximate.", "A shell's centre is the mean energy of the middle 80% of its filled states, over all its element's atoms, and its marks are the means around their 10% and 90% points. Its count includes its share of the bonds, so a formally empty shell has one too.", "Energies are from the Fermi level, and states are counted down to −12 eV, or −17 for Ga 4s and Ga 4p. A shell may have gaps between its marks, so its centre is a mean and needn't be a level. Weight in a distant band can pull a mark far out, and the centre too.", "Densities of states are of both spins, and are converged to about 5%, except beside narrow peaks and in dips. Those at the Fermi level are averaged over about 0.1 eV, so beside a steep edge they take in its tail.", "The rest of the states lies in shells that aren't named, such as most elements' outer s, or in no orbital, as between the atoms. Most metals' empty p shells aren't projected on, so their neighbours' counts and shares take in part of that weight.", "The empty d shell of Sr is projected on for the shares, and not for the counts.", "The d shell of Sr is wide enough to take in part of the neighbours' states, so its weight at the Fermi level can be too high."], "structure": {"cell": {"a": 4.168, "b": 11.65, "c": 15.559}, "sites": [["Sr", "4c", 0, 0.1447, 0.25], ["Sr", "8f", 0, 0.4428, 0.1048], ["Ni", "8f", 0, 0.2646, 0.6085], ["Ga", "4c", 0, 0.8425, 0.25], ["Ga", "8f", 0, 0.1795, 0.0384]], "relaxed_in": "r²SCAN", "starting_structure": "a guess, made by putting other elements into a known structure and scaling its cell"}, "values": {"filled_shells": {"Ni 3d": {"electrons_per_atom": 9.0, "centre_eV": -1.65, "lower_mark_eV": -2.4, "upper_mark_eV": -0.9}, "Ga 4s": {"electrons_per_atom": 1.5, "centre_eV": -6.08, "lower_mark_eV": -8.2, "upper_mark_eV": -2.6}, "Ga 4p": {"electrons_per_atom": 2.7, "centre_eV": -1.93, "lower_mark_eV": -4.6, "upper_mark_eV": -0.3}}, "states_at_the_fermi_level_per_eV_per_atom": 0.51, "mean_states_per_eV_per_atom_in_ranges_from_the_fermi_level": {"−1.5 to 0 eV": 0.97, "−0.3 to 0 eV": 0.67, "0 to 0.3 eV": 0.63, "0 to 1.5 eV": 0.6}, "shares_at_the_fermi_level_percent": {"Ga 4p": 41, "Sr 4d": 26, "Ni 3d": 23, "Ga 4s": 2, "the rest": 7}, "states_at_the_fermi_level_per_eV_per_atom_of_its_element": {"Sr 4d": 0.36, "Ni 3d": 0.47, "Ga 4s": 0.033, "Ga 4p": 0.56}}, "ground_state": {"method": "r²SCAN", "program": "our DFT code", "energy_above_hull_meV_per_atom": 74, "magnetic_order": "none"}, "notes_on_the_results": {"notes": ["Within 1.5 eV of the Fermi level the density of states, per eV and atom and averaged over about 0.1 eV, is highest (3.03) at the lower end of that range. Within 1.5 eV of the Fermi level it is lowest (0.44) at +1.10 eV.", "The remaining notes are on the crystal's structure and ground state.", "Another structure of this formula, one from Alexandria in space group C2/m, lies 25 meV per atom below the crystal."]}, "run_times": {"this_property": ["Our DFT code, r²SCAN single point with density of states, 2 runs (16 atoms, 243 k-points, 1,445-point k-mesh for the density of states): 99 s to 3.7 min each on 16 vCPUs (Intel Xeon).", "Of these, the runs added for the analysis of the shells (methods run: r²SCAN) used 26 vCPU-minutes.", "Of these, the runs added for the analysis of the Fermi level (methods run: r²SCAN) used 59 vCPU-minutes.", "A calculation may also rest on runs that weren't added for it."]}}